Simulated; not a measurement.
{"series": "CH3CHCH2* → CH2CHCH2* + H* on RhAl(110)", "what_changes": "the layer that covers the face", "about": "These values are gathered from the members' own records, and the series may have further members that aren't given here. A pair of members is compared in the methods that have both. The methods disagree on it if two put it in opposite orders, each by more than any stated margin, and it's otherwise too close to tell if one is within that margin. Signs are counted likewise. A percentage is null where the mean size is within the margin. Agreement between methods doesn't show that they're right.", "quantities": [{"quantity": "the top above the free molecule, in eV", "methods_and_checks": ["Plane-wave PAW DFT. rev-vdW-DF2 made the structures and vibrations, from starts that learned potentials proposed, and r²SCAN+rVV10, optB88-vdW and RPBE are single points on those structures. optB88-vdW is close kin to rev-vdW-DF2, so their agreement shows little. RPBE has no dispersion, so it binds large fragments too weakly, to the slab and to each other. A star marks what is adsorbed. Energies are electronic, with no zero-point energy unless they say so. PET-MAD ran with D3 dispersion. A covered cell keeps its whole layer, and no barrier to getting through that is counted. Against 15 barriers of small molecules on Ru, Rh, Ir and NiAl, derived from measurements (three are those of functionals that match molecular beams, one of them RPBE), the mean absolute error was 0.41 eV (46% of the mean size) in rev-vdW-DF2, 0.50 (55%) in r²SCAN+rVV10, 0.35 (39%) in optB88-vdW and 0.16 (18%) in RPBE. On average rev-vdW-DF2 put the 7 from the gas 0.56 eV (77%) too low, the 5 splittings on the surface 0.29 eV (31%) too low and the 3 recombinations 0.28 eV (22%) too high. In rev-vdW-DF2, 29 differences between them of over 0.2 eV (0.87 on average) were 58% off, and 86% had the right sign. So rev-vdW-DF2 missed our pass mark (0.2 eV and 25%, with differences under 50% off and 85% right in sign). RPBE met it. Trends between faces are barely tested. No measured case had a halogen, a precursor or a large ligand, or was on Mo or a silicide. That check is of clean faces. Among spectators only two values were checked, water's binding among O on Ru and CO's barrier to burning among O on Rh (with 0.44 of a layer, against the measured 0.5), and the mean absolute error was 0.18 eV (20% of the mean size) in rev-vdW-DF2, 0.33 (37%) in r²SCAN+rVV10, 0.18 (21%) in optB88-vdW and 0.27 (30%) in RPBE. These are too few for a pass."], "members": [{"member": "none", "rev-vdW-DF2": -0.36, "r²SCAN+rVV10": -0.56, "optB88-vdW": -0.2, "RPBE": 0.62}, {"member": "Al(CH3)*, 6 in the cell, or 5.9 a nm²", "note": "Its own record lists doubts. ", "rev-vdW-DF2": 2.32, "r²SCAN+rVV10": 2.31, "optB88-vdW": 2.37, "RPBE": 3.84}], "agreement": {"margin": 0.05, "all methods but RPBE": {"on_each_member's_sign": {"agree": 2, "disagree": 0}, "on_each_pair's_order": {"agree": 1, "disagree": 0}}, "all methods": {"on_each_member's_sign": {"agree": 1, "disagree": 1}, "on_each_pair's_order": {"agree": 1, "disagree": 0}}, "r²SCAN+rVV10 against rev-vdW-DF2": {"on_each_member's_sign": {"agree": 2, "disagree": 0}, "on_each_pair's_order": {"agree": 1, "disagree": 0}, "mean_difference": -0.105, "mean_absolute_difference_as_percent_of_the_mean_size": 7.8, "mean_absolute_difference_in_changes_between_members_as_percent_of_their_mean_size": 7.1}, "optB88-vdW against rev-vdW-DF2": {"on_each_member's_sign": {"agree": 2, "disagree": 0}, "on_each_pair's_order": {"agree": 1, "disagree": 0}, "mean_difference": 0.105, "mean_absolute_difference_as_percent_of_the_mean_size": 7.8, "mean_absolute_difference_in_changes_between_members_as_percent_of_their_mean_size": 4.1}, "RPBE against rev-vdW-DF2": {"on_each_member's_sign": {"agree": 1, "disagree": 1}, "on_each_pair's_order": {"agree": 1, "disagree": 0}, "mean_difference": 1.25, "mean_absolute_difference_as_percent_of_the_mean_size": 93.3, "mean_absolute_difference_in_changes_between_members_as_percent_of_their_mean_size": 20.1}}}]}